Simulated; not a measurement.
{"subject": "Segregation of O to the coincidence interface of Ir(111) with N-terminated TiN(111)", "series": ["Guests at the coincidence interface of Ir(111) with N-terminated TiN(111), in which the guest changes", "O at the interfaces of Ir (fcc), in which the other material or the faces that meet changes"], "method": "Plane-wave PAW r²SCAN, at a cutoff of 570 eV, with no spin–orbit coupling, zero-point energy or entropy. The periodic cell has 184 sites and one guest for every 1.02 nm² of the interface, 10.9 Å from its images. Its size is fixed, and its second interface, whose atoms are held, is 12.8 Å away across the Ir. The learned potential PET-MAD proposed forms at the interface from 106 starts. r²SCAN relaxed 8 of those forms, mostly the likeliest to be lowest. The perfect crystal, in a cell of 108 sites, was searched likewise. The starts had the guest both on sites and in holes, and an atom that it replaces goes to the perfect crystal. One of the forms at the interface came instead from our search for this guest's hops. A guest beside a vacancy wasn't tried, and a large one may lie lower there. Nor was it tried on the sites of the TiN or inside that, where it may lie lower. Relaxations ran to 0.015 eV/Å, looser than the program's default, on 4 k-points with a Gaussian smearing of 0.25 eV. Each energy is a single point on 25 k-points, at a smearing of 0.15 eV, with a search for lower electronic states, extrapolated to no smearing. In those the program solves a few k-points and interpolates to the rest, which isn't its default, and the search's trials take a coarser mesh. The other cells' meshes are about as dense. The other methods are such single points on r²SCAN's lowest structures, scaled to their own volume of Ir: PBEsol (510 eV, lengths × 0.9959) and RPBE (510 eV, lengths × 1.011). Neighbours are an element's atoms up to 1.25 times as far as its nearest. A segregation energy is a form's energy less that of the guest's lowest form in the perfect crystal, so a negative one means that the interface binds it. Whether the guest would dissolve or precipitate isn't tested.", "known_errors": "In our tests on 6 cases at interfaces, twice the area moved the lowest segregation energy by 0.04 eV on average (8% of the mean size, and at most 0.11 eV), and the change in the work of separation by 0.07 eV on average (8% of the mean size, and at most 0.18 eV). Harder searches on other potentials found a form over 0.05 eV lower, in the bulk or at the interface, in none of 20 random cases, and on the faces in 4 of 20. None of those tests had a compound wire or SiO2. ", "lab_check": "Too few measurements could be compared to pass or fail our segregation energies at interfaces. Against the only one, a loosely measured enthalpy at Al's interface with Al₂O₃, r²SCAN bound the guest too weakly, by 57% of the measured size.", "clean_interface": {"method": "r²SCAN", "surface_cells_of_wire_and_partner": [16, 13], "angle_between_their_shortest_lattice_vectors_deg": 13.9, "wire_strain_percent": 0, "partner_principal_strains_percent": [0.8, 0.8], "wire_thickness_A": 12.8, "partner_thickness_A": 8.9, "wire_atoms_in_a_full_layer": 16, "wire_atoms_added_at_the_interface": -3, "wires_outer_layers": [{"atoms": 13, "spacing_from_the_partners_first_layer_A": 1.87}], "pairs_across_the_interface": {"Ir-N": {"shortest_A": 1.98, "within_2.54_A": {"pairs_per_nm2": 12.7, "mean_A": 2.0}}, "Ir-Ti": {"shortest_A": 2.95, "within_3.61_A": {"pairs_per_nm2": 29.3, "mean_A": 3.27}}}, "work_of_separation_J_m2": 2.52, "parted_face": "The faces keep the interface's own arrangement or number of atoms, so they aren't both perfect.", "work_of_adhesion_against_a_perfect_face_J_m2": 1.86, "work_of_parting_one_layer_within_the_wire_J_m2": 4.74, "found_by": "learned potentials' searches over translations and the number of the wire's atoms, with the lowest forms relaxed in r²SCAN. The orientation and termination were chosen, and the interface was kept sharp."}, "in_the_perfect_crystal": [{"form": "in place of Ir", "r²SCAN": {"site_without_the_guest": {"neighbours": "12 Ir at a mean 2.72 Å", "Voronoi_volume_A3": 14.2}, "guest_off_that_site_A": 1.2, "guest_to_neighbours_A": {"Ir": [1.98, 1.98, 1.98]}, "guest_Voronoi_volume_A3": 13.6, "largest_move_of_the_host_A": 0.14, "guest_Bader_charge_e": -0.85}}, {"form": "interstitial", "r²SCAN": {"nearest_site_of_the_clean_cell_A": 1.66, "guest_to_neighbours_A": {"Ir": [1.94, 1.94, 1.94, 1.94]}, "guest_Voronoi_volume_A3": 10.7, "largest_move_of_the_host_A": 0.28, "guest_Bader_charge_e": -0.95, "above_the_lowest_eV": 0.3}}], "at_the_interface": [{"form": "interstitial, with an atom of Ir pushed out of its site, 1.3 Å from the plane", "such_places_per_nm2": 0.98, "r²SCAN": {"site_without_the_guest": {"neighbours": "1 N at a mean 2.02 Å and 7 Ir at a mean 2.71 Å", "Voronoi_volume_A3": 14.9}, "guest_off_that_site_A": 1.75, "guest_to_neighbours_A": {"Ir": [1.97, 2.04, 2.07], "N": [2.57, 2.82, 3.21]}, "guest_Voronoi_volume_A3": 14.4, "largest_move_of_the_host_but_for_the_pushed_atom_A": 0.2, "guest_Bader_charge_e": -0.86, "segregation_energy_eV": -2.56}}, {"form": "interstitial, 1.2 Å from the plane", "such_places_per_nm2": 0.98, "r²SCAN": {"nearest_site_of_the_clean_cell_A": 1.82, "guest_to_neighbours_A": {"Ir": [1.97, 1.97, 2.33], "N": [2.57, 2.83]}, "guest_Voronoi_volume_A3": 15.0, "largest_move_of_the_host_A": 1.77, "guest_Bader_charge_e": -0.85, "segregation_energy_eV": -2.24}}, {"form": "interstitial, 1.3 Å from the plane", "such_places_per_nm2": 0.98, "r²SCAN": {"nearest_site_of_the_clean_cell_A": 1.74, "guest_to_neighbours_A": {"Ir": [1.9, 1.91], "N": [2.43]}, "guest_Voronoi_volume_A3": 15.7, "largest_move_of_the_host_A": 0.36, "guest_Bader_charge_e": -0.82, "segregation_energy_eV": -2.16}}, {"form": "interstitial, 1.2 Å from the plane", "such_places_per_nm2": 0.98, "r²SCAN": {"nearest_site_of_the_clean_cell_A": 1.74, "guest_to_neighbours_A": {"Ir": [2.01, 2.01, 2.05, 2.47], "N": [2.62, 2.74]}, "guest_Voronoi_volume_A3": 12.8, "largest_move_of_the_host_A": 0.28, "guest_Bader_charge_e": -0.86, "segregation_energy_eV": -2.09}}, {"form": "interstitial, 1.3 Å from the plane", "such_places_per_nm2": 0.98, "r²SCAN": {"nearest_site_of_the_clean_cell_A": 1.51, "guest_to_neighbours_A": {"Ir": [1.95, 1.96, 2.03], "N": [2.43]}, "guest_Voronoi_volume_A3": 13.6, "largest_move_of_the_host_A": 0.5, "guest_Bader_charge_e": -0.86, "segregation_energy_eV": -2.07}}, {"form": "interstitial, 1.2 Å from the plane", "such_places_per_nm2": 0.98, "r²SCAN": {"nearest_site_of_the_clean_cell_A": 1.87, "guest_to_neighbours_A": {"Ir": [1.99, 2.04, 2.05], "N": [2.58, 2.69]}, "guest_Voronoi_volume_A3": 12.6, "largest_move_of_the_host_A": 0.13, "guest_Bader_charge_e": -0.85, "segregation_energy_eV": -1.94}}], "lowest_form": {"segregation_energy_eV": {"r²SCAN": -2.56, "PBEsol": -2.75, "RPBE": -2.36}, "agreement": "The methods agree on the sign. In r²SCAN, PBEsol and RPBE the interface binds the guest. They span 0.39 eV, or 14% of the largest."}, "cohesion": {"method": "The cell is parted between its two materials by 13 Å of vacuum, with a dipole correction, and relaxed. The change in the work of separation is the guest's energy on the faces less that in its lowest form at the interface (Rice and Wang's measure), so a positive one strengthens it and a negative one embrittles it. This is ideal brittle parting, with no plasticity, and it matters only as far as the guest gathers there. r²SCAN relaxed 8 forms on the faces, all but one from the potential. The two materials stay joined at the cell's second interface.", "lab_check": "This sort missed its lab check, of the sign of a guest's effect on adhesion. With the guest in the lowest form that counted on either face, r²SCAN (in some cases r²SCAN+rVV10) had the right sign in 12 of 13 cases where it lowers a measured adhesion, and in 6 of 11 where it raises one (3 of 11 before we found values on oxides' faces unsound, and stopped counting them). With the guest kept on the wire's face those were 9 of 13 and 9 of 11. Most of the measurements are loose, and a bare face can be far more reactive than a real one.", "with_the_guest_on_the_face_of_the_wire": {"form": "added, 1.3 Å beyond the outermost plane of the face of Ir", "r²SCAN": {"guest_to_neighbours_A": {"Ir": [1.89, 1.89]}, "largest_move_of_the_host_A": 0.18, "guest_Bader_charge_e": -0.79, "change_in_work_function_eV": 0.12, "segregation_energy_eV": -4.57}, "change_in_work_of_separation_eV_per_guest": {"r²SCAN": -2.02, "PBEsol": -2.15, "RPBE": -2.24}, "at_this_coverage": {"r²SCAN": {"J_m2": -0.32, "percent_of_the_clean_work": -12.5}}, "agreement": "The methods agree on the sign. In r²SCAN, PBEsol and RPBE it lowers the work of separation of the interface. They span 0.22 eV, or 10% of the largest."}, "with_the_guest_on_the_face_of_the_other_material": {"form": "added, on an atom of Ti that has come out through the N layer of the face of TiN", "r²SCAN": {"guest_to_neighbours_A": {"Ti": [1.61]}, "largest_move_of_the_host_A": 1.71, "guest_Bader_charge_e": -0.86, "change_in_work_function_eV": 0.82, "segregation_energy_eV": -2.72}, "change_in_work_of_separation_eV_per_guest": {"r²SCAN": -0.17, "PBEsol": 0.41, "RPBE": -0.77}, "at_this_coverage": {"r²SCAN": {"J_m2": -0.03, "percent_of_the_clean_work": -1.1}}, "agreement": "The methods disagree on the sign. In r²SCAN and RPBE it lowers the work of this parting, which isn't the easiest. In PBEsol it raises the work of this parting, which isn't the easiest. They span 1.18 eV, or 153% of the largest."}}, "structure": {"about": "The lowest form at the interface, relaxed in r²SCAN, in Å, from the guest outwards. The interface is normal to z.", "cell": [[10.875, 0.0, 0.0], [-5.437, 9.418, 0.0], [0.025, 1.084, 21.751]], "atoms": "O 0.00 0.00 0.00; Ir -0.29 -0.32 -1.92; Ir -1.77 -0.94 0.36; Ir 1.86 0.83 0.35; N 1.19 0.56 2.21; N -1.73 -0.19 2.22; Ir 1.04 2.00 -1.89; Ir 2.38 -0.39 -1.89; N 0.32 -2.36 2.15; Ir -1.74 1.97 -1.86; Ir -0.17 -3.20 0.36; Ti -0.49 1.03 3.20; Ir 1.07 -2.73 -1.85; Ir -3.25 1.35 0.31; N -0.93 2.70 2.17; Ir -3.11 -0.33 -1.84; Ir -1.46 3.32 0.34; Ir -1.65 -2.68 -1.85; Ti 1.55 -1.16 3.14; Ir 1.26 3.49 0.33; Ir 3.61 -1.28 0.30; Ti -1.36 -1.89 3.13; Ir 1.01 0.40 -4.09; N 3.26 -1.59 2.24; Ti 2.43 1.72 3.13; Ir -1.72 0.40 -4.05; Ir -2.94 -3.35 0.33; Ir 2.43 -3.76 0.31; Ir -0.34 -1.94 -4.06; N -0.07 -0.66 4.47; N 1.94 3.43 2.21; Ir 3.71 2.03 -1.85; Ir -4.50 -1.08 0.33; Ti -3.37 0.30 3.19; Ir -0.31 4.29 -1.84; N -2.65 -3.13 2.29; N -3.79 1.96 2.15; Ir 4.67 1.19 0.36; N 4.14 1.23 2.27; Ir -0.35 2.74 -4.07; Ir 3.74 -2.78 -1.83; Ti 0.28 3.92 3.16; N 0.75 2.26 4.48; Ir 2.37 -1.97 -4.08; Ti 0.68 -4.07 3.05; Ti -2.60 3.24 3.08; N -2.16 1.52 4.47; Ir -4.49 2.01 -1.82; N -4.64 -0.92 2.30; N 2.85 0.08 4.50; Ir 2.44 4.38 -1.83; Ir 5.04 -0.36 -1.82; Ir -3.07 -1.95 -4.05; Ir 2.37 2.77 -4.08; N 2.40 -4.47 2.18; Ir 3.72 0.40 -4.06; Ir -3.05 4.28 -1.83; Ti 4.55 -0.44 3.18; N -2.99 -1.38 4.51; N 2.01 -2.82 4.49; N -0.90 -3.56 4.47; Ir -3.09 2.74 -4.06; Ti 3.63 -3.28 3.17; Ti 1.16 0.58 5.69; Ti -1.72 -0.17 5.69; Ir 1.02 -4.30 -4.06; Ir -4.45 0.40 -4.06; Ti 0.37 -2.31 5.67; Ir -1.69 -4.29 -4.06; Ir 5.17 -3.60 0.32; Ti -0.95 2.72 5.69; Ir -0.37 1.16 -6.30; N -1.34 4.42 4.49; Ir 1.01 -1.18 -6.30; N 3.68 2.97 4.48; Ir -1.72 -1.19 -6.29; Ti -5.45 2.45 3.06; Ti 3.26 -1.59 5.72; Ir 5.09 -1.96 -4.06; Ir 2.35 1.18 -6.29; N -5.09 0.80 4.49; N 5.32 -3.77 2.29; Ti 1.98 3.46 5.66; Ti -2.54 -3.05 5.69; N -0.49 1.06 6.90; Ir 3.74 -4.33 -4.04; N 4.93 -2.09 4.54; Ti -3.82 1.97 5.66; Ti 4.11 1.30 5.65; Ir -3.09 1.17 -6.30; N 1.59 -1.11 6.88; N -4.26 3.69 4.45; Ir -0.35 -3.53 -6.30; Ir 6.47 -2.71 -1.83; N -1.31 -1.84 6.89; Ir 0.99 3.53 -6.29; Ir -1.73 3.51 -6.28; Ir 3.73 -1.18 -6.28; Ti -4.65 -0.89 5.72; Ir -5.72 4.38 -1.84; N 2.43 1.79 6.84; N -6.00 4.11 2.15; Ir 2.37 -3.54 -6.29; Ir -5.80 2.77 -4.05; N -3.40 0.33 6.89; Ir -4.44 -1.18 -6.27; Ti 6.59 -2.62 3.20; Ir -3.08 -3.54 -6.28; Ir -6.86 3.79 0.35; N 0.35 3.96 6.87; N 0.78 -4.03 6.85; N -2.57 3.21 6.87; Ti -3.00 4.91 5.68; Ti -0.07 -0.64 8.19; N 4.53 -0.39 6.88; Ir -4.44 3.53 -6.25; N 3.69 -3.29 6.91; Ir -0.36 -0.42 -8.48; Ti 0.80 2.34 8.21; Ti -2.12 1.54 8.18; Ir -5.81 1.18 -6.27; Ti 2.78 0.13 8.20; Ti 5.35 -3.77 5.72; Ir 6.46 -4.31 -4.06; Ir 0.98 1.92 -8.50; Ir 5.08 -3.54 -6.26; Ti -2.98 -1.31 8.19; Ir 2.39 -0.41 -8.51; Ir -1.77 1.93 -8.51; Ti -0.84 -3.55 8.19; Ti 2.03 -2.87 8.26; Ir 1.00 -2.73 -8.51; Ir -3.10 -0.40 -8.48; Ir -1.74 -2.78 -8.47; N -5.50 2.49 6.83; Ti -5.91 4.19 5.64; N 1.14 0.66 9.14; N 7.02 -4.27 4.52; Ti 3.71 3.02 8.15; Ti -7.66 4.58 3.15; Ti -1.24 4.48 8.26; Ir -0.39 4.25 -8.47; N 0.38 -2.35 9.19; Ir 3.71 1.95 -8.52; N -1.73 -0.14 9.36; N -0.87 2.79 9.20; Ir 3.76 -2.75 -8.47; Ti -5.13 0.82 8.21; Ir 2.32 4.27 -8.50; Ir -4.47 1.98 -8.51; N 3.18 -1.53 9.16; Ti 4.90 -2.02 8.28; Ti -4.20 3.63 8.17; N 6.64 -2.55 6.89; Ir 5.10 -0.39 -8.50; Ir -0.40 -5.11 -8.51; N -2.47 -3.02 9.14; N 2.09 3.55 9.08; N 4.06 1.33 9.08; N -3.85 1.96 9.13; Ir 2.30 -5.09 -8.47; Ir -7.17 3.54 -6.28; Ir 1.03 0.25 -10.70; N -2.98 4.81 9.16; Ir -1.75 0.34 -10.66; Ir -0.40 -1.98 -10.65; Ir 6.46 -2.78 -8.50; Ir -0.46 2.60 -10.72; N 6.18 -0.85 9.19; Ir 2.51 -2.03 -10.70; N -7.58 4.68 6.83; Ir 2.29 2.66 -10.69; Ir -3.07 -1.98 -10.65; N 5.48 -3.69 9.16; Ir 3.77 0.35 -10.69; Ir -3.16 2.88 -10.70; Ir 0.91 -4.22 -10.72; N -5.88 4.15 9.07; Ir -4.40 0.46 -10.70; Ti 7.12 -4.15 8.20; Ir -1.86 -4.34 -10.70; Ir 3.70 -4.35 -10.54; Ir 5.20 -2.00 -10.72; Ir -5.85 2.78 -10.69; Ir 6.30 -4.48 -10.70"}, "run_times": ["relaxations with the learned potential PET-MAD, which propose the guest's sites, 4 runs (108 to 184 atoms): 132 to 872 s each on 16 vCPUs (AMD EPYC).", "r²SCAN relaxation, 3 runs (108 to 109 atoms): 135 to 281 s each on 8 vCPUs (AMD EPYC).", "r²SCAN single point, with a search for lower electronic states, in the DFT code, 2 runs (108 to 184 atoms): 302 to 1,855 s each on 16 vCPUs (AMD EPYC).", "r²SCAN single point, with a search for lower electronic states, in the DFT code, 8 runs (108 to 185 atoms): 45 to 96 s each on one H200.", "r²SCAN single point, with a search for lower electronic states, in the DFT code, 4 runs (109 to 185 atoms): 46 to 138 s each on one H100.", "PBEsol stresses of the perfect crystal, for its lattice, in the DFT code (1 atoms): 5 s on 16 vCPUs (AMD EPYC).", "PBEsol single point, with a search for lower electronic states, in the DFT code, 5 runs (108 to 185 atoms): 22 to 45 s each on one H200.", "RPBE stresses of the perfect crystal, for its lattice, in the DFT code (1 atoms): 5 s on 16 vCPUs (AMD EPYC).", "RPBE single point, with a search for lower electronic states, in the DFT code, 4 runs (108 to 185 atoms): 25 to 51 s each on one H200.", "RPBE single point, with a search for lower electronic states, in the DFT code, 4 runs (108 to 185 atoms): 30 to 70 s each on one H100.", "r²SCAN relaxation, 10 runs (184 to 185 atoms): 456 to 1,634 s each on 16 vCPUs (AMD EPYC, Intel Xeon).", "r²SCAN relaxation, 7 runs (184 to 185 atoms): 21 to 32 s each on one H200.", "r²SCAN relaxation, 7 runs (184 to 185 atoms): 16 to 54 s each on one H100.", "PBEsol single point, with a search for lower electronic states, in the DFT code, 3 runs (185 atoms): 38 to 63 s each on one H100."]}